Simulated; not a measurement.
{"formula": "Li2VOF4", "space_group": "Cc", "property": "band gap", "method": {"name": "HSE06, without phonons or spin–orbit coupling", "program": "dft", "known_error": "In our tests on seven magnetic oxides of Ti or V, HSE06's gap was 0.9 to 2.2 eV wider than the measured one."}, "notes": ["Excitations within a partly filled d shell can absorb light far below this gap.", "Coordinates of k are in the reciprocal axes of the conventional cell.", "The remaining notes are on the crystal's structure and ground state.", "r²SCAN+U can choose the wrong magnetic order, or give one to a crystal that really has none.", "A U can give moments to a compound with one d electron that really has none, as it does the metal SrVO₃, and VO₂, whose ions really pair."], "caution": "The crystal's structure or ground state is in some doubt; see the notes after the results.", "structure": {"cell": {"a": 10.009, "b": 5.011, "c": 7.041, "beta": 111.79}, "sites": [["Li", "4a", 0, -0.0053, 0], ["Li", "4a", 0.2246, 0.4817, 0.0322], ["V", "4a", 0.3662, 0.0226, 0.7324], ["O", "4a", 0.3674, 0.1579, 0.5201], ["F", "4a", 0.0472, 0.3474, 0.415], ["F", "4a", 0.1834, 0.1488, 0.1266], ["F", "4a", 0.2819, 0.3241, 0.814], ["F", "4a", 0.4483, 0.3198, 0.2218]], "relaxed_in": "r²SCAN+U (U = 1 eV on V)", "starting_structure": "a calculated one from the Materials Project"}, "values": {"band_gap_eV": 3.72, "gap_type": "direct", "valence_top_at": "zone-boundary point k = (1, 0, 0)", "conduction_bottom_at": "zone-boundary point k = (1, 0, 0)", "least_direct_gap_eV": 3.72, "sizes_of_the_largest_moments_within_atomic_spheres_μB": {"V": 0.74}}, "ground_state": {"method": "r²SCAN+U", "program": "dft", "energy_above_hull_meV_per_atom": 7, "band_gap_eV": 1.91, "magnetic_order": "ferromagnetic", "kind_of_order_is_decided_in_this_method": false}, "notes_on_the_results": {"notes": ["Both edges belong to the majority spin.", "The remaining notes are on the crystal's structure and ground state.", "The magnetic order is undecided, since the lowest states are too close to rank with confidence."]}, "run_times": {"this_property": ["HSE06 single point with band energies (16 atoms, 48 k-points, bands at 3 k-points, spin-polarised): 56 s on 16 vCPUs (Intel Xeon)."]}}